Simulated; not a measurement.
{"formula": "MnTiN2", "space_group": "Pnma", "property": "magnetic ground state among collinear orders", "method": {"name": "r²SCAN", "program": "dft", "known_error": "On metals of V to Ni other than oxides and halides in our tests, it told rightly whether a magnet has a net moment or is an antiferromagnet in 82 of 96, made strong magnets' net moments 14% too large on average, and gave moments to 13 of 22 that have no magnetic order. Its competing phases and elements may have used any of our builds. Put on one zero, their energies agreed within 0.13 meV per atom in nine of ten, but about one magnetic run in fifty ended in another state."}, "notes": ["The moments are spins alone, and a site's is that within a sphere whose radius is about 0.4 of its atom's shortest bond.", "Plain r²SCAN's moments in the antiferromagnetic metals that we tested were about right where the measured ones are large, but 1 to 2 μB too high where those are about 2 μB or less. Plain r²SCAN also gives moments, small or large, to many metals that have no magnetic order."], "caution": "Some of these results are doubtful; see the notes after them.", "structure": {"cell": {"a": 6.083, "b": 4.183, "c": 6.972}, "sites": [["Mn", "4c", 0.0829, 0.25, 0.1244], ["Ti", "4c", 0.0853, 0.25, 0.6259], ["N", "4c", 0.4122, 0.25, 0.6343], ["N", "4c", 0.4207, 0.25, 0.1171]], "relaxed_in": "r²SCAN", "starting_structure": "a calculated one from the Alexandria database"}, "values": {"magnetic_order": "antiferromagnetic", "kind_of_order_is_decided_in_this_method": true, "net_moment_μB_per_formula_unit": 0.0, "site_moments_μB": {"Mn": [3.41, -3.41]}, "list_of_orders": [{"order": "the ground state's order (spins opposed in all of the Mn–Mn pairs at 2.95 Å, all at 3.54 Å, none at 4.16 Å and all at 5.75 Å)", "energy_meV_per_magnetic_atom": -124}, {"order": "spins opposed in all of the Mn–Mn pairs at 2.95 Å, half at 3.54 Å, none at 4.16 Å and none at 5.75 Å", "energy_meV_per_magnetic_atom": -84}, {"order": "spins opposed in all of the Mn–Mn pairs at 2.95 Å, half at 3.54 Å, none at 4.16 Å and all at 5.75 Å", "energy_meV_per_magnetic_atom": -82}, {"order": "spins opposed in none of the Mn–Mn pairs at 2.95 Å, all at 3.54 Å, none at 4.16 Å and none at 5.75 Å", "energy_meV_per_magnetic_atom": -54}, {"order": "parallel spins", "energy_meV_per_magnetic_atom": 0}, {"order": "spins opposed in half of the Mn–Mn pairs at 2.95 Å, all at 3.54 Å, all at 4.16 Å and half at 5.75 Å", "energy_meV_per_magnetic_atom": 40}]}, "ground_state": {"method": "r²SCAN", "program": "dft", "energy_above_hull_meV_per_atom": 1}, "notes_on_the_results": {"notes": ["By their coarse meshes of k-points, the list's energies can be several meV off.", "Spins are opposed in all of the Mn–Mn pairs at 2.90 Å and in all at 3.51 Å. The spins form alternating (001) layers, 1.8 Å apart. The pairs that N bridges at over 140° are Mn–N–Mn at 4.18 Å (176°), all parallel.", "This is the lowest state found from 15 collinear starts. The list's distances and energies, per Mn, are from rougher runs with fewer k-points, on the structure relaxed from parallel spins. With the two compared states relaxed and with the full k-points, this state lies 143 meV per Mn below parallel spins. The list leaves out further states, from −52 up."]}}